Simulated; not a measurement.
{"formula": "Tl2HfCl6", "space_group": "Fm-3m", "property": "electric field gradients and quadrupole couplings", "method": {"name": "r²SCAN+rVV10", "program": "dft", "known_error": "In our tests on 74 crystals, 83 quadrupole couplings of various elements lay typically 10% from the measured ones, and within 25% four times in five, though small ones can be far off."}, "notes": ["The gradients are for atoms at rest. Vzz is the tensor's principal value of largest size. A coupling is the size of eQVzz/h, for the isotope's tabulated quadrupole moment Q (Stone, IAEA, INDC(NDS)-0833, 2021).", "Spin–orbit coupling is left out, which can move the gradients at and beside Tl and Hf. In our tests it moved some heavy elements' by next to nothing, and Bi's in Bi₂Se₃ by over half.", "The remaining notes are on the crystal's structure and ground state.", "The gap of a halide in r²SCAN+rVV10 is typically 25 to 35% too narrow, by our tests."], "values": {"sites": {"Tl": {"Vzz_1e21_V_per_m2": 0.0}, "Hf": {"Vzz_1e21_V_per_m2": 0.0}, "Cl": {"Vzz_1e21_V_per_m2": 3.47, "asymmetry": 0.0, "Vzz_axis": "along ⟨100⟩ (towards a neighbouring Hf)", "isotope": "35Cl", "quadrupole_coupling_size_MHz": 6.85, "highest_NQR_line_MHz": 3.42}}}, "structure": {"cell": {"a": 9.894}, "sites": [["Tl", "8c", 0.25, 0.25, 0.25], ["Hf", "4a", 0, 0, 0], ["Cl", "24e", 0.247, 0, 0]], "relaxed_in": "r²SCAN+rVV10", "starting_structure": "a calculated one, made by putting other elements into a structure from the Materials Project or the Crystallography Open Database and relaxing it with the learned potential PET-OMat"}, "ground_state": {"method": "r²SCAN+rVV10", "program": "dft", "energy_above_hull_meV_per_atom": 0, "magnetic_order": "none"}, "notes_on_the_results": {"notes": ["Among the atoms of Cl, Vzz lies along 3 different directions.", "By Löwdin's projections, Cl's p orbital along the axis of Vzz holds 1.76 electrons, and the two across it 1.82 each on average. These counts move charge from anions to cations, so they compare only between sites with like neighbours, and to about 0.03 electron. In our tests an imbalance of under 0.2 electron followed the gradient poorly."]}, "run_times": {"this_property": ["r²SCAN+rVV10 single point with electric field gradients (9 atoms, 6×6×6 k-mesh): 19 s on 4 vCPUs (Intel Xeon).", "r²SCAN+rVV10 single point (9 atoms, 6×6×6 k-mesh): 23 s on 4 vCPUs (Intel Xeon).", "Together these used 2.8 vCPU-minutes."]}}